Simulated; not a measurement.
{"material": "amorphous Zn₇₃W₁₄Ga₁₃ oxide", "family": "amorphous oxide semiconductors", "design": {"base": "Zn", "second": "Ga", "second_percent": 13, "third": "W", "third_percent": 14, "fourth": null, "fourth_percent": 0}, "nominal_atomic_percent": {"Ga": 5.54, "O": 57.36, "W": 5.97, "Zn": 31.13}, "method": "The learned potential PET-MAD-S 1.6 cooled 6 melts of about 103 atoms (starting temperature 2300 to 2700 K) at 54 to 160 K/ps, with its pressure corrected to DFT's, to 45% of their starting temperature, and then to 300 K in a few ps. r²SCAN+rVV10 then relaxed each glass's atoms and volume at 0 K. Springs kept the hot anions from pairing. So fast a quench leaves more disorder than a real glass has, and the composition may really crystallise or unmix. VASP then calculated the cells in r²SCAN+rVV10 at one k-point, without spin. A cell counts as relaxed if no force is over 0.15 eV/Å. A learned potential proposes how the ions follow a strain or a field, and directions in which it slides are pinned. That can leave one cell's modulus a fifth too high. The moduli are Voigt's averages, an upper bound. Neighbours are counted within 1.32 times the cation's usual distance to its three nearest anions, and their means are over the cations. The mean bond length averages each kind of bond's median. The formation energy is from the elements' crystals and molecules, whose runs had their own cutoff and k-meshes, with no correction. The electrons' responses are plain r²SCAN's. ε∞ is from our DFT code, by perturbation theory on a 3×3×3 mesh, with the cells as VASP had relaxed them. The ions' part of κ is VASP's, with Born charges from a finite field at one k-point. The spectrum is VASP's, of independent electrons on a 3×3×3 mesh, with the empty bands raised by HSE06's shift. Tauc's line is fitted where α is 30,000 to 200,000 per cm, and no gap is given where it ends well below the cells' lowest transitions. The index is at 633 nm, from our DFT code's ε∞, with that spectrum's dispersion.", "check_against_measurements": {"summary": "Against measurements on dense films and bulk glasses of oxides and oxynitrides, this method's mean error, and its root-mean-square error in a change, were: density 1% low and 5% (45 cases); Young's modulus 18% low and 21% (29 cases); index 1% high and 3% (34 cases); dielectric constant κ 3% low and 37% (76 cases); Tauc gap 13% low and 23% (31 cases, and 1 with no value). Over amorphous materials of all sorts, they were 1% high and 2% for 50 bond lengths, and 1% high and 13% for 53 coordination numbers. No formation energy or thermal conductivity was compared. Those cases had ε∞ from VASP's finite field at one k-point, so the index and κ with our DFT code's ε∞ haven't been compared with measurements.", "properties": {"density": {"bar": "met", "least_change_taken_as_resolved": "12%"}, "Young's modulus": {"bar": "missed, with an error in a change of 21% (23% among films), against a bar of 11% and 64% for predicting no change", "least_change_taken_as_resolved": "26%"}, "refractive index": {"bar": "missed, with an error in a change of 4.1% among films, against a bar of 3.5% and 19% for predicting no change", "least_change_taken_as_resolved": "7%"}, "dielectric constant κ": {"bar": "missed, with an error in a change of 37% (45% among films), against a bar of 15% and 90% for predicting no change", "least_change_taken_as_resolved": "57%"}, "mean bond length": {"bar": "missed, with an error in a change of 2.7% among films, against a bar of 2% and 22% for predicting no change", "least_change_taken_as_resolved": "4%"}, "mean coordination number": {"bar": "missed, with an error in a change of 13% (15% among films), against a bar of 10% and 69% for predicting no change", "least_change_taken_as_resolved": "17%"}}}, "density_g_per_cm3": {"mean": 5.953, "standard_error": 0.076, "cells": 6}, "youngs_modulus_gpa": {"mean": 85.891, "standard_error": 3.597, "cells": 6}, "refractive_index": {"mean": 2.074, "standard_error": 0.014, "cells": 4}, "static_dielectric_constant": {"mean": 15.816, "standard_error": 1.345, "cells": 4}, "mean_coordination": {"mean": 4.49, "standard_error": 0.045, "cells": 6}, "mean_bond_length_angstrom": {"mean": 1.959, "standard_error": 0.005, "cells": 6}, "formation_energy_ev_per_atom": {"mean": -1.79, "standard_error": 0.003, "cells": 6}, "reuss_lower_bound_on_youngs_modulus_gpa": 81.703, "neighbours": {"Ga": {"O": {"number": 4.441, "median_distance_angstrom": 1.876}}, "O": {"Ga": {"number": 0.427, "median_distance_angstrom": 1.876}, "W": {"number": 0.54, "median_distance_angstrom": 1.85}, "Zn": {"number": 2.37, "median_distance_angstrom": 1.999}}, "W": {"O": {"number": 5.162, "median_distance_angstrom": 1.85}}, "Zn": {"O": {"number": 4.37, "median_distance_angstrom": 1.999}}}, "notes_on_the_results": {"remarks": ["2 of the 6 melts showed Bragg peaks at first, and ended amorphous only when cooled again, faster.", "HSE06's highest filled and lowest empty levels at Γ, which may be a defect's, lie 3.47, 3.16, 3.12, 3.48 eV apart in the cells. It puts the six levels on each side of the gap 1.18 eV further apart, on average, than r²SCAN does.", "No Tauc gap is given, since the fitted line ends below the cells' lowest transitions.", "The cells' own indices are 2.086, 2.107, 2.055, 2.049, and those cells' mean density is 6.040 g/cm³."]}, "run_times": ["r²SCAN response to a field in our DFT code, 4 runs (103 atoms): 31 to 43 s each on one H100."]}